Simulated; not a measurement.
{"formula": "YPd3Cu2", "space_group": "P6/mmm", "property": "relaxed structure and formation energy", "method": {"name": "r²SCAN", "program": "dft", "known_error": "On alloys and other crystals with few anions or none in our tests, it missed measured formation enthalpies by 0.05 eV per atom and volumes by 1.5% on average. Its competing phases and elements may have used any of our builds. Put on one zero, their energies agreed within 0.13 meV per atom in nine of ten, but about one magnetic run in fifty ended in another state."}, "notes": ["A learned potential took the relaxation's first steps, and DFT finished it. No distortion of lower symmetry was looked for, except any that an order of spins or orbitals brings, so the crystal may be unstable against one.", "The hull is built from a list of measured and predicted phases of these elements, in the same method. Most of those were relaxed by a learned potential and then loosely by DFT, which in a few left the potential's cell as it was.", "In our tests the cohesive energies of 22 transition metals missed by 0.4 eV per atom on average, and a compound carries its elements' errors in proportion.", "The states at the Fermi level are averaged over about 0.1 eV.", "The formation energy is relative to hcp Y (ferromagnetic in r²SCAN, unlike the real metal; the moments lower that metal by about 40 meV per Y atom), fcc Pd (ferromagnetic in r²SCAN, unlike the real metal; the moments lower that metal by about 10 meV per Pd atom) and fcc Cu.", "Our list of phases has no other structure of this formula, so none was compared."], "structure": {"cell": {"a": 5.324, "c": 4.043}, "sites": [["Y", "1a", 0, 0, 0], ["Pd", "3g", 0.5, 0, 0.5], ["Cu", "2c", "1/3", "2/3", 0]], "relaxed_in": "r²SCAN", "before_relaxation": {"source": "a calculated one from the Alexandria database", "space_group": "P6/mmm", "cell": {"a": 5.377, "c": 4.096}, "sites": [["Y", "1a", 0, 0, 0], ["Pd", "3g", 0.5, 0, 0.5], ["Cu", "2c", "1/3", "2/3", 0]]}}, "values": {"formation_energy_eV_per_atom": -0.463, "energy_above_hull_meV_per_atom": 126, "cohesive_energy_eV_per_atom": 4.5, "band_gap_eV": 0.0, "states_at_fermi_level_per_eV_per_atom": 0.46, "unenhanced_sommerfeld_coefficient_mJ_per_K2_per_mol_of_atoms": 1.08, "density_g_per_cm3": 8.96, "volume_Å3_per_atom": 16.54, "magnetic_order": "none", "dimensions_of_bonding": 3, "is_polar": false, "nearest_neighbours_Å": {"Pd–Cu": 2.54, "Y–Cu": 3.07}, "neighbours": {"Y": "6 Cu at 3.07 Å and 12 Pd at 3.34 Å", "Pd": "4 Cu at 2.54 Å, 4 Pd at 2.66 Å and 4 Y at 3.34 Å [icosahedron]", "Cu": "6 Pd at 2.54 Å, 3 Y at 3.07 Å and 3 Cu at 3.07 Å"}, "lowest_mixture_of_other_formulas": [{"formula": "YPd3", "space_group": "Pm-3m", "share_of_atoms": 0.667, "formation_energy_eV_per_atom": -0.883, "structure_is_from": "the Materials Project"}, {"formula": "Cu", "share_of_atoms": 0.333}], "energy_above_that_mixture_meV_per_atom": 126}, "notes_on_the_results": {"notes": ["No lower state came from starting with parallel spins."]}, "run_times": {"relaxation_and_ground_state": ["The learned potential PET-MAD, first guess at the structure, which DFT may not use (6 atoms): 8 s on 4 vCPUs (AMD EPYC).", "r²SCAN single point, 5 runs (6 atoms): from 5 s (441 k-points, light settings) to 12 s (441 k-points, spin-polarised, light settings) on 4 vCPUs (Intel Xeon), summing to 42 s.", "r²SCAN relaxation (6 atoms, 441 k-points, 4 steps): 8 s on 4 vCPUs (Intel Xeon).", "r²SCAN relaxation (6 atoms, 1,200 k-points, 4 steps): 8 s on 16 vCPUs (Intel Xeon).", "r²SCAN single point with band energies (6 atoms, 640 k-points, bands at 192 k-points): 18 s on 4 vCPUs (Intel Xeon).", "Together these used 7.2 vCPU-minutes."]}}